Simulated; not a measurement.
{"formula": "Ca3BiTe", "space_group": "Cmce", "property": "phonon spectrum", "method": {"name": "harmonic phonons by finite displacements in r²SCAN+rVV10", "program": "The DFT code for the forces and phonopy 4.13 for the interpolation, with our own scripts for the force constants and sums", "known_error": "In our tests of r²SCAN on insulators without moments, the highest optical frequency at Γ, without any longitudinal shift, was typically 1.3% from the measured one (91 crystals) and the entropy at 298 K 1.2% (62), with nine in ten within about 6 and 4%, but one soft polar mode was 30% too low."}, "notes": ["The force constants are from frozen waves at 6 distinct wavevectors, on a superlattice that is at least 17 Å across.", "The LO–TO splitting is from Born charges and ε∞ found by perturbation theory with r²SCAN.", "The sums over the modes are given whether or not the crystal survives to each temperature, and leave out anharmonicity and thermal expansion.", "An instability between the calculated wavevectors could be missed, as could a weak one to a uniform strain.", "The Debye temperature is that of a Debye spectrum with the same mean frequency, and can lie far from the usual one, which rests on the sound waves.", "The dispersion's lines are in the reciprocal axes of the conventional cell, and run from Γ up to the wave that doubles the primitive cell. A point with * is interpolated, which is least sure for the lowest branches, and can make a real mode imaginary. At ζ = 0 the longitudinal modes have their shift for that direction.", "Wavevectors q are in the reciprocal axes of the conventional cell.", "The vibrations are calculated without spin–orbit coupling, which can shift them with such heavy atoms.", "The remaining notes are on the crystal's structure and ground state.", "Without spin–orbit coupling, the gap in r²SCAN+rVV10 of a compound of Pb, Bi or Po can be far wider than the real one, as it is in PbTe and Bi₂Te₃."], "structure": {"cell": {"a": 13.375, "b": 11.396, "c": 8.55}, "sites": [["Ca", "8f", 0, 0.0767, 0.2186], ["Ca", "16g", 0.1506, 0.1507, 0.5862], ["Bi", "8e", 0.25, 0.0992, 0.25], ["Te", "8f", 0, 0.182, 0.883]], "relaxed_in": "r²SCAN+rVV10", "starting_structure": "a calculated one from the Alexandria database"}, "values": {"has_imaginary_modes": false, "highest_frequency_cm-1": 234, "optical_frequencies_at_gamma_cm-1": [41, 46, 55, 57, 61, 62, 63, 68, 70, 70, 72, 77, 77, 78, 78, 79, 86, 95, 97, 100, 102, 105, 105, 106, 108, 112, 116, 124, 126, 130, 131, 133, 135, 138, 140, 144, 144, 145, 152, 155, 157, 157, 160, 163, 170, 177, 179, 180, 187, 192, 199, 201, 205, 220, 220, 230, 230], "frequencies_at_zone_boundary_cm-1": {"q = (1/2, 1/2, 0)": [35, 35, 40, 40, 56, 56, 59, 59, 60, 60, 66, 66, 71, 71, 73, 73, 77, 77, 89, 89, 92, 92, 103, 103, 105, 105, 109, 109, 114, 114, 117, 117, 128, 128, 130, 130, 145, 145, 150, 150, 153, 153, 155, 155, 169, 169, 171, 171, 177, 177, 183, 183, 188, 188, 202, 202, 223, 223, 227, 227], "q = (1, 0, 0)": [37, 46, 49, 50, 54, 54, 56, 58, 60, 62, 63, 65, 68, 69, 73, 73, 73, 76, 83, 86, 93, 96, 98, 104, 109, 109, 110, 112, 114, 119, 120, 120, 127, 128, 132, 133, 135, 136, 144, 151, 151, 154, 164, 164, 168, 169, 169, 173, 175, 182, 182, 183, 191, 191, 192, 198, 220, 221, 225, 228], "q = (1, 0, 1/2)": [38, 38, 50, 50, 56, 56, 56, 56, 59, 59, 66, 66, 71, 71, 72, 72, 78, 78, 87, 87, 90, 90, 100, 100, 104, 104, 107, 107, 122, 122, 123, 123, 128, 128, 136, 136, 138, 138, 142, 142, 148, 148, 159, 159, 164, 164, 171, 171, 183, 183, 186, 186, 192, 192, 201, 201, 219, 219, 225, 225], "q = (0, 0, 1/2)": [39, 39, 42, 42, 46, 46, 59, 59, 59, 59, 72, 72, 73, 73, 75, 75, 75, 75, 82, 82, 91, 91, 98, 98, 107, 107, 113, 113, 116, 116, 124, 124, 124, 124, 128, 128, 143, 143, 148, 148, 148, 148, 150, 150, 170, 170, 173, 173, 175, 175, 187, 187, 198, 198, 200, 200, 219, 219, 234, 234], "q = (1/2, 1/2, 1/2)": [43, 43, 48, 48, 52, 52, 54, 54, 61, 61, 65, 65, 74, 74, 74, 74, 78, 78, 85, 85, 96, 96, 99, 99, 107, 107, 108, 108, 113, 113, 122, 122, 126, 126, 132, 132, 135, 135, 145, 145, 154, 154, 156, 156, 169, 169, 171, 171, 181, 181, 183, 183, 196, 196, 197, 197, 222, 222, 229, 229]}, "dispersion_cm-1": {"(ζ, 0, 0)": {"ζ = 0": [0, 0, 0, 41, 46, 55, 57, 61, 61, 63, 68, 70, 70, 72, 77, 78, 78, 79, 79, 86, 95, 97, 100, 102, 105, 105, 106, 112, 116, 124, 125, 126, 131, 133, 135, 137, 138, 140, 144, 145, 151, 152, 155, 157, 157, 160, 163, 177, 177, 179, 180, 187, 192, 199, 201, 205, 220, 220, 230, 230], "ζ = 1/2*": [27, 28, 38, 45, 51, 55, 58, 59, 61, 62, 62, 67, 69, 71, 72, 75, 75, 81, 83, 86, 96, 96, 97, 103, 106, 108, 110, 112, 115, 121, 122, 123, 129, 130, 131, 131, 140, 141, 144, 150, 151, 152, 156, 160, 163, 164, 168, 171, 176, 183, 185, 187, 187, 196, 198, 200, 219, 220, 227, 229], "ζ = 1": [37, 46, 49, 50, 54, 54, 56, 58, 60, 62, 63, 65, 68, 69, 73, 73, 73, 76, 83, 86, 93, 96, 98, 104, 109, 109, 110, 112, 114, 119, 120, 120, 127, 128, 132, 133, 135, 136, 144, 151, 151, 154, 164, 164, 168, 169, 169, 173, 175, 182, 182, 183, 191, 191, 192, 198, 220, 221, 225, 228]}, "(0, ζ, 0)": {"ζ = 0": [0, 0, 0, 41, 46, 55, 57, 61, 61, 63, 68, 70, 71, 72, 77, 77, 78, 78, 79, 86, 96, 97, 100, 102, 105, 105, 106, 108, 112, 116, 126, 130, 131, 133, 135, 138, 140, 141, 144, 145, 145, 152, 155, 157, 160, 163, 168, 170, 177, 179, 180, 187, 192, 199, 201, 208, 220, 226, 230, 230], "ζ = 1/2*": [31, 33, 42, 43, 51, 56, 58, 61, 62, 62, 69, 69, 70, 71, 71, 72, 77, 77, 89, 90, 91, 91, 101, 103, 105, 106, 107, 108, 113, 116, 116, 118, 127, 128, 130, 140, 143, 143, 147, 148, 150, 156, 159, 160, 161, 167, 169, 174, 176, 178, 181, 182, 190, 190, 198, 205, 224, 224, 227, 229], "ζ = 1": [37, 46, 49, 50, 54, 54, 56, 58, 60, 62, 63, 65, 68, 69, 73, 73, 73, 76, 83, 86, 93, 96, 98, 104, 109, 109, 110, 112, 114, 119, 120, 120, 127, 128, 132, 133, 135, 136, 144, 151, 151, 154, 164, 164, 168, 169, 169, 173, 175, 182, 182, 183, 191, 191, 192, 198, 220, 221, 225, 228]}, "(0, 0, ζ)": {"ζ = 0": [0, 0, 0, 41, 46, 55, 57, 61, 61, 63, 69, 70, 70, 72, 77, 77, 78, 78, 79, 86, 95, 97, 100, 102, 105, 106, 106, 108, 112, 116, 124, 126, 130, 133, 135, 136, 138, 140, 144, 144, 145, 152, 157, 157, 160, 163, 170, 174, 179, 180, 187, 187, 192, 199, 201, 205, 220, 220, 230, 230], "ζ = 1/4*": [23, 23, 37, 41, 45, 52, 54, 59, 63, 63, 67, 68, 71, 74, 75, 76, 78, 79, 80, 86, 93, 94, 99, 100, 104, 105, 111, 113, 113, 118, 120, 123, 127, 129, 132, 133, 139, 144, 144, 147, 149, 150, 152, 154, 165, 167, 169, 176, 177, 183, 183, 186, 195, 199, 199, 204, 219, 219, 232, 233], "ζ = 1/2": [39, 39, 42, 42, 46, 46, 59, 59, 59, 59, 72, 72, 73, 73, 75, 75, 75, 75, 82, 82, 91, 91, 98, 98, 107, 107, 113, 113, 116, 116, 124, 124, 124, 124, 128, 128, 143, 143, 148, 148, 148, 148, 150, 150, 170, 170, 173, 173, 175, 175, 187, 187, 198, 198, 200, 200, 219, 219, 234, 234]}}, "density_of_states": {"bin_width_cm-1": 20, "percent_of_modes": [0, 3, 11, 16, 8, 13, 11, 10, 10, 9, 2, 6]}, "mean_frequency_cm-1": 122, "mean_frequency_by_element_cm-1": {"Ca": 151, "Bi": 67, "Te": 92}, "debye_temperature_of_the_mean_frequency_K": 235, "widest_gap_cm-1": 11, "branch_groups": [{"branches": 56, "range_cm-1": [0, 208], "kinetic_energy_percent": {"Ca": 58, "Bi": 21, "Te": 21}}, {"branches": 4, "range_cm-1": [219, 234], "kinetic_energy_percent": {"Ca": 92}}], "zero_point_energy_meV_per_atom": 22.7, "vibrational_free_energy_meV_per_atom": {"50 K": 22, "100 K": 16, "200 K": -10, "298 K": -48, "600 K": -207, "1000 K": -478}, "vibrational_entropy_J_per_K_mol_atoms": {"50 K": 6.4, "100 K": 17.0, "200 K": 31.9, "298 K": 41.3, "600 K": 58.5, "1000 K": 71.1}, "isochoric_heat_capacity_J_per_K_mol_atoms": {"50 K": 11.0, "100 K": 19.0, "200 K": 23.2, "298 K": 24.1, "600 K": 24.7, "1000 K": 24.9}, "isochoric_specific_heat_at_298_K_J_per_g_K": 0.264, "mean_on_site_force_constant_N_per_m": {"Ca": 58, "Bi": 64, "Te": 75}, "rms_displacement_along_one_axis_at_298_K_Å": {"Ca": 0.116, "Bi": 0.106, "Te": 0.107}, "rms_displacement_along_one_axis_at_0_K_Å": {"Ca": 0.056, "Bi": 0.037, "Te": 0.041}, "rms_displacement_by_axis_at_298_K_Å": {"Ca": {"a": 0.126, "b": 0.11, "c": 0.111}, "Bi": {"a": 0.103, "b": 0.109, "c": 0.107}, "Te": {"a": 0.131, "b": 0.09, "c": 0.095}}}, "ground_state": {"method": "r²SCAN+rVV10", "program": "dft", "energy_above_hull_meV_per_atom": 83, "magnetic_order": "none"}, "notes_on_the_results": {"notes": ["The optical frequencies at Γ are without the shift of the longitudinal modes, which takes none above the highest.", "The zone's boundary is listed only where a wave doubles the cell. The softest mode there has 48% of its kinetic energy on Bi, 33% on Te and 19% on Ca."]}, "run_times": {"this_property": ["r²SCAN+rVV10 single point, 77 runs: from 51 s (20 atoms, 128 k-points) to 11 min (40 atoms, 64 k-points) on 16 vCPUs (Intel Xeon), summing to 6.5 h.", "r²SCAN DFPT permittivity and Born charges with their ground state (20 atoms, 72 k-points, further k-points of its own for the field's response): 3.0 min on 16 vCPUs (Intel Xeon).", "phonopy, phonon spectrum and thermal properties from given force constants (20 atoms): 5 s on 4 vCPUs (Intel Xeon).", "phonopy, phonon density of states from given force constants (20 atoms): 3 s on 4 vCPUs (Intel Xeon).", "phonopy, phonon dispersion from given force constants (20 atoms): 3 s on 4 vCPUs (Intel Xeon).", "Together these used 105 vCPU-hours."]}}